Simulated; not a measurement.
{"formula": "K2EuWO4(PO4)", "space_group": "Ibca", "property": "electric field gradients and quadrupole couplings", "method": {"name": "r²SCAN", "program": "dft", "known_error": "In our tests on 74 crystals, none a known magnet or with a U, 83 quadrupole couplings lay typically 10% from the measured ones, but small ones can be far off, and in four salts with nearly degenerate d orbitals Fe's Mössbauer splittings were mostly 1.6 to 3 times too large."}, "notes": ["The gradients are for atoms at rest. Vzz is the tensor's principal value of largest size. A coupling is the size of eQVzz/h, for the isotope's tabulated quadrupole moment Q (Stone, IAEA, INDC(NDS)-0833, 2021). A site's number counts its element's sites in the structure's order.", "Spin–orbit coupling is left out, which can move the gradients at and beside Eu and W. In our tests it moved some heavy elements' by next to nothing, and Bi's in Bi₂Se₃ by over half.", "We haven't compared a gradient at W with measurement, so the known error doesn't cover it.", "The gradients are those of the magnetic state, whose order, uneven filling of the orbitals or slight distortion can give a site a gradient or an asymmetry that the structure's symmetry forbids. Where it makes a site's atoms differ, the largest is given. An NQR line leaves out the hyperfine field of that order, which would split it.", "The remaining notes are on the crystal's structure and ground state.", "r²SCAN puts Eu's filled 4f levels too high, which narrows the gap of a compound of divalent Eu or closes it, and its volume can be 5% too small. It also binds trivalent Eu too weakly, by about 0.6 eV for each Eu atom beyond its usual error, in our test against measurement.", "Beside the open 4f shell of trivalent Ce, Eu or Yb, the gap in r²SCAN usually opens at the 4f levels, and was 4 to 8 times too narrow in our tests on five oxides.", "r²SCAN can choose the wrong magnetic order, or give one to a crystal that really has none."], "caution": "Some of these results are doubtful; see the notes after them.", "values": {"sites": {"K": {"Vzz_1e21_V_per_m2": -2.83, "asymmetry": 0.47, "Vzz_axis": "towards a neighbouring O", "isotope": "39K", "quadrupole_coupling_size_MHz": 4.13, "highest_NQR_line_MHz": 2.14}, "Eu": {"Vzz_1e21_V_per_m2": null}, "W": {"Vzz_1e21_V_per_m2": 7.53, "asymmetry": 0.89}, "P": {"Vzz_1e21_V_per_m2": 1.58, "asymmetry": 0.02}, "O1": {"Vzz_1e21_V_per_m2": 1.04, "asymmetry": 0.91, "isotope": "17O", "quadrupole_coupling_size_MHz": 0.642, "highest_NQR_line_MHz": 0.172}, "O2": {"Vzz_1e21_V_per_m2": 7.76, "asymmetry": 0.11, "isotope": "17O", "quadrupole_coupling_size_MHz": 4.8, "highest_NQR_line_MHz": 1.44}, "O3": {"Vzz_1e21_V_per_m2": -2.01, "asymmetry": 0.91, "isotope": "17O", "quadrupole_coupling_size_MHz": 1.24, "highest_NQR_line_MHz": 0.334}, "O4": {"Vzz_1e21_V_per_m2": 7.04, "asymmetry": 0.28, "isotope": "17O", "quadrupole_coupling_size_MHz": 4.36, "highest_NQR_line_MHz": 1.29}}}, "structure": {"cell": {"a": 7.006, "b": 12.322, "c": 19.738}, "sites": [["K", "16f", 0.0341, 0.0775, 0.1562], ["Eu", "8d", 0.25, 0.3279, 0], ["W", "8e", 0, 0.25, 0.3322], ["P", "8d", 0.25, 0.0731, 0], ["O", "16f", 0.065, 0.1371, 0.7819], ["O", "16f", 0.0807, 0.1517, 0.0117], ["O", "16f", 0.2025, 0.215, 0.3835], ["O", "16f", 0.2204, 0.0011, 0.5613]], "relaxed_in": "r²SCAN", "starting_structure": "a measured one from the Crystallography Open Database"}, "ground_state": {"method": "r²SCAN", "program": "dft", "energy_above_hull_meV_per_atom": 0, "magnetic_order": "ferromagnetic", "kind_of_order_is_decided_in_this_method": false}, "notes_on_the_results": {"notes": ["In 10²¹ V/m², Vzz comes out as −3.65 (asymmetry 0.05) at Eu. That isn't given as a value, since the f shell isn't half full, and this calculation can't be relied on for which of its orbitals are filled.", "Where the asymmetry is near 1, Vzz's sign and axis say little.", "The remaining notes are on the crystal's structure and ground state.", "Its Eu has a moment of about 6 μB, which marks it as trivalent, or nearly so. The real trivalent ion has no moment in its ground state, since its orbital moment, which is left out here, cancels its spin. r²SCAN also puts its one empty majority-spin 4f level at or just above the Fermi level, which closes any real gap or makes it far too narrow.", "The magnetic order is undecided, since the lowest states are too close to rank with confidence."]}, "run_times": {"this_property": ["r²SCAN single point with electric field gradients (52 atoms, 48 k-points, spin-polarised): 2.2 min on 16 vCPUs (AMD EPYC)."]}}